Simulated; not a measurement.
{"formula": "WS2", "space_group": "P6_3/mmc", "property": "surface energy and band edges", "of": {"face": "(0 0 0 1)", "termination": "S, with W at 1.56 Å beneath it as cut"}, "method": {"name": "r²SCAN+rVV10 on a slab, with HSE06 for the band edges that are marked so", "program": "dft", "known_error": "In our tests on ten faces, ionisation energies were on average 0.4 eV off in HSE06 and 0.8 in r²SCAN, and up to 1.1 and 1.7 too low (MgO), and seven faces' affinities 0.3 and 0.4 eV off on average, and up to 0.9 and 1.2; the surface energy is untested."}, "notes": ["Layers, chains or molecules can stay where the learned potential left them, with forces under the limit, so the outer atoms' moves are unsure.", "The cut breaks no bond between nearest neighbours.", "The slab is bare and stoichiometric. A learned potential (PET-OMat) chose its cut and starting positions, from which r²SCAN+rVV10 relaxed it, with its middle held. A reconstruction may have been missed.", "The values leave out spin–orbit coupling.", "The remaining notes are on the crystal's structure and ground state.", "The gap in r²SCAN+rVV10 is typically 20 to 30% too narrow, by our tests."], "values": {"surface_energy_J_per_m2": 0.19, "cleavage_energy_meV_per_A2": 24.1, "ionisation_energy_eV": 5.28, "electron_affinity_eV": 4.16, "ionisation_energy_hse06_eV": 5.46, "electron_affinity_hse06_eV": 3.89, "gap_at_face_eV": 1.13, "tensile_surface_stress_averaged_over_directions_N_per_m": 0.0, "outer_atoms_move_out_from_slab_middle_A": {"S": 0.0}}, "measured": ["Measured on WS2 (R3m): electron affinity 3.62 eV (film, 1 layer, inverse photoemission with UPS).", "Measured on WS2 (R3m): ionisation energy 5.74 eV (film, 1 layer)."], "structure": {"cell": {"a": 3.17, "c": 12.492}, "sites": [["W", "2c", "1/3", "2/3", 0.25], ["S", "4f", "1/3", "2/3", 0.6249]], "relaxed_in": "r²SCAN+rVV10", "starting_structure": "a measured one from the Crystallography Open Database", "slab": {"atoms": 12, "thickness_A": 25.0, "surface_cell": {"a": 3.17, "b": 3.17, "gamma": 120.0}}}, "ground_state": {"method": "r²SCAN+rVV10", "program": "dft", "energy_above_hull_meV_per_atom": 0, "magnetic_order": "none"}, "run_times": {"this_property": ["The learned potential PET-OMat, first guess at the structure, which DFT may not use (6 atoms): 8 s on 4 vCPUs (AMD EPYC).", "The learned potential PET-OMat, screening and relaxations of candidate slabs (at most 128 atoms, 14 faces): 3.1 min on 16 vCPUs (AMD EPYC).", "r²SCAN+rVV10 relaxation in a fixed cell, 2 runs (36 k-points, cell with vacuum, 2 steps): 28 s (6 atoms) and 30 s (12 atoms) on 4 vCPUs (Intel Xeon).", "r²SCAN+rVV10 single point, 4 runs: from 8 s (12 atoms, 49 k-points, cell with vacuum) to 15 s (6 atoms, 49 k-points, cell with vacuum) on 4 vCPUs (AMD EPYC), summing to 45 s.", "r²SCAN+rVV10 single point with band energies, 3 runs: from 3 s (6 atoms, 243 k-points, bands at 1 k-point) to 33 s (12 atoms, 49 k-points, bands at 19 k-points, cell with vacuum) on 4 vCPUs (AMD EPYC), summing to 39 s.", "HSE06 single point with band energies (6 atoms, 243 k-points, bands at 2 k-points): 17 s on 16 vCPUs (AMD EPYC).", "HSE06 single point (6 atoms, 16 k-points, cell with vacuum): 10 s on 16 vCPUs (Intel Xeon).", "Together these used 67 vCPU-minutes."]}}